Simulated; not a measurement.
{"what": "The least recoil energy that knocks F off a surface, as in sputtering and in the ion step of plasma atomic layer etching", "surface": "Si(100)-(2×1), with one OH and one H on each dimer, and every OH on the same side of the row, then modified (OH replaced by F: 4 in the cell, or 3.4 per nm²)", "kick": "It's given to the F atom, along the outward normal.", "series": "Other records change the material, its ending, the modifier, its coverage, the kicked atoms or the angle.", "method": "Born–Oppenheimer molecular dynamics in plane-wave PAW DFT, with r²SCAN in VASP, a cutoff of 400 eV and no dipole correction. It has a shifted 2×2 mesh, Gaussian smearing of 0.08 eV, whose free energy it follows, and the PAW files F, H and Si.", "search": "The kicked atoms are given one common velocity, and the rest start still, at 0 K. Velocity Verlet moves them on VASP's forces, with no thermostat and a time step that keeps each move under about 0.1 Å. As bonds stretch, the electrons are solved again from spin-polarised starts, and a lower state is taken. A trial near the threshold then goes back to about where that state became the lower. The energy that it still gains is added to the outward motion of the kicked atoms and their ligands. A trial ends once the leading atom has turned back, or has come clear, with whatever it carries, by 2.5 Å more than the covalent radii's sum and at least 4 Å, or by 0.8 Å less once it's over the whole slab and pulled by under 0.2 eV/Å. One that does neither in 1.6 ps or 700 steps, or that nears the slab's next image, counts as not leaving. One that is clear counts as leaving if it has energy to spare. That is its kinetic energy along the normal, less the binding that remains and the numerical drift of the total energy, of which a hot molecule, or one with atoms that weren't kicked, is charged only its rise's share. The binding comes from the slab and the fragment calculated apart, each neutral and as it stands. Kicks are tried until one that takes it off and one that doesn't lie within 6%. That assumes that a stronger kick never does less, which can fail where the atom runs into others or can take them with it. Where that seemed likely, a weaker kick was tried too.", "limits": "This is one site and one direction, and counts only the first flight. What leaves is taken to be neutral, and the electrons stay in their lowest state that was found. Their total spin is free to change, which a real flight may be too quick for, and would then cost more. There are no vibrations, which would spread the threshold, and no spin–orbit coupling, which would lower it for a heavy open-shell atom. It isn't the ion energy at which sputtering begins, since an ion passes on only part of its energy, and that has to be turned outwards.", "check_against_measurements": "Three thresholds in r²SCAN were checked against electron-beam damage. A threshold's largest part is the energy to free an atom, which was checked by 24 elements' cohesive energies, without zero-point or spin–orbit terms. In r²SCAN those are a mean of 0.36 eV (6%) off, and the differences between elements 0.51 eV (25%), of which 94% have the right sign. The three thresholds meet the marks that were set beforehand, but those differences miss theirs, of 20%, so a comparison between elemental solids is rough. Its bonds to other elements weren't checked.", "slab": "F₄H₂₀Si₅₆, over 118 Å². The slab was cut from the bulk crystal, with 7 atomic layers and an H-capped back. The lowest 2 layers and their H are held. The best arrangements from annealing with the learned potential PET-MAD-S were at most 0.01 eV lower in DFT. The modified layer is the lowest, in r²SCAN+rVV10 in our DFT code, of those that learned potentials proposed after 6,954 trial structures. A plasma leaves a layer that is less ordered, and often thicker. Its lattice is r²SCAN+rVV10's, from our DFT code. Its free atoms were relaxed in r²SCAN in VASP, to a largest force of 0.02 eV/Å.", "threshold_in_r²SCAN": {"eV": 6.7, "between_eV": [6.461, 6.816], "found": "where the spare energy vanishes, by interpolation", "the_F_leaves_just_above_it_as": "F", "ratio_to_the_frozen_removal_energy": 1.16}, "the_kicked_atoms": {"about": "In r²SCAN, before the kick. Bonds are judged by distance, up to 1.25 times the covalent radii's sum, but none is counted between a compound's cations, and only one for an H on a non-metal. Bader's charges scatter by about 0.1 e between like atoms, and divide a bond between the host's own atoms unreliably.", "kicked_mass_Da": 19.0, "depth_of_the_F_under_the_highest_atom_Å": 0.0, "bonds_to_the_rest_Å": {"F–Si": [1.62]}, "Bader_charges_e": {"the_kicked_F": -0.86, "mean_of_the_atoms_that_hold_it": {"Si": 0.78}}, "the_slab's_gap_on_these_k_points_eV": 1.56}, "frozen_removal_energy": {"about": "The energy to take the kicked atoms far away with every atom frozen, theirs and the slab's, as single points on the r²SCAN structure. The slab and the free atoms are each neutral, and each the lowest that a few starting spins led to. The other methods start from r²SCAN's electronic states, and only rVV10 has long-range dispersion. Nothing relaxes, so it's more than a desorption energy.", "eV": {"r²SCAN": 5.8, "r²SCAN+rVV10": 5.84, "PBEsol": 6.17, "RPBE": 5.58, "HSE06": 5.7}, "the_methods": "agree that it costs energy", "spread_eV": 0.59, "spread_%_of_r²SCAN's": 10.2, "moments_in_r²SCAN_μB": {"free F": 1, "the slab that is left": 1.0}}, "trials_in_r²SCAN": [{"kick_eV": 6.461, "outcome": "F comes clear, but would fall back", "after_fs": 87, "steps_calculated": 64, "highest_rise_Å": 3.05, "kinetic_energy_along_the_normal_eV": 0.26, "binding_that_remains_eV": 0.54, "spare_eV": -0.33, "gained_by_changes_of_spin_state_eV": 0.04, "drift_of_the_total_energy_%_of_the_kick": 0.7}, {"kick_eV": 6.816, "outcome": "F leaves", "after_fs": 72, "steps_calculated": 52, "highest_rise_Å": 3.12, "kinetic_energy_along_the_normal_eV": 0.7, "binding_that_remains_eV": 0.52, "spare_eV": 0.16, "gained_by_changes_of_spin_state_eV": 0.03, "drift_of_the_total_energy_%_of_the_kick": 0.3}, {"kick_eV": 8.421, "outcome": "F leaves", "after_fs": 46, "steps_calculated": 35, "highest_rise_Å": 3.0, "kinetic_energy_along_the_normal_eV": 2.64, "binding_that_remains_eV": 0.52, "spare_eV": 2.06, "gained_by_changes_of_spin_state_eV": 0.06, "drift_of_the_total_energy_%_of_the_kick": 0.8}], "the_slowest_flight_that_left": {"about": "In r²SCAN, after the kick of 6.816 eV. The rise, the kinetic energy and the pull are along the normal, for the centre of mass of the kicked atoms with any ligands that hung on them, less any that have broken away. Their moment is that within the PAW spheres, which hold only part of it.", "columns": ["fs", "rise_Å", "kinetic_energy_eV", "the_cell's_potential_energy_eV", "pull_back_eV_per_Å", "moment_μB"], "rows": [[6.76, 0.53, 5.23, 1.56, 3.9, 0.0], [14.86, 1.06, 3.35, 3.23, 3.04, 0.0], [23.86, 1.53, 2.12, 4.33, 2.24, 0.0], [35.86, 2.03, 1.35, 5.17, 1.18, 0.46], [50.86, 2.53, 0.93, 5.66, 0.57, 0.54], [67.36, 3.0, 0.73, 5.73, 0.28, 0.56]], "hardest_pull_eV_per_Å": 3.9, "at_a_rise_of_Å": 0.53, "as_F_comes_clear": {"angle_from_the_normal_deg": 18, "kinetic_energy_of_its_sideways_motion_eV": 0.08, "kinetic_energy_of_the_slab_eV": 0.32, "largest_move_of_an_atom_of_the_slab_Å": 0.44}}, "least_energy_of_a_particle_that_could_give_the_kick": {"about": "By the kinematics of one elastic head-on collision, from the r²SCAN threshold. They hold only for one direct hit from behind the atom, as by an electron that has crossed a thin foil, and aren't thresholds for a plasma's ions.", "an_ion_eV": {"He": 11.7, "Ne": 6.71, "Ar": 7.67, "Kr": 11.1, "Xe": 15.2}, "an_electron_keV": 55.1}, "tests_of_the_method": {"The frozen removal energy in r²SCAN on a Γ-centred 3×3 mesh": {"eV": 5.8, "difference_eV": 0.0, "difference_%": 0.0}}, "structure": {"about": "In Å, with atoms counted from 0.", "cell": [[10.872, 0.0, 0.0], [0.0, 10.872, 0.0], [0.0, 0.0, 24.4]], "symbols": ["Si", "Si", "Si", "Si", "Si", "Si", "Si", "Si", "Si", "Si", "Si", "Si", "Si", "Si", "Si", "Si", "H", "H", "H", "H", "H", "H", "H", "H", "H", "H", "H", "H", "H", "H", "H", "H", "Si", "Si", "Si", "Si", "Si", "Si", "Si", "Si", "Si", "Si", "Si", "Si", "Si", "Si", "Si", "Si", "Si", "Si", "Si", "Si", "Si", "Si", "Si", "Si", "Si", "Si", "Si", "Si", "Si", "Si", "Si", "Si", "Si", "Si", "Si", "Si", "Si", "Si", "Si", "Si", "H", "F", "H", "F", "H", "H", "F", "F"], "positions": [[5.436, 5.436, 2.928], [8.154, 8.154, 2.928], [5.436, 0.0, 2.928], [8.154, 2.718, 2.928], [0.0, 5.436, 2.928], [2.718, 8.154, 2.928], [0.0, 0.0, 2.928], [2.718, 2.718, 2.928], [9.513, 6.795, 4.287], [1.359, 9.513, 4.287], [9.513, 1.359, 4.287], [1.359, 4.077, 4.287], [4.077, 6.795, 4.287], [6.795, 9.513, 4.287], [4.077, 1.359, 4.287], [6.795, 4.077, 4.287], [4.63, 4.63, 2.006], [6.242, 6.242, 2.006], [7.348, 7.348, 2.006], [8.959, 8.959, 2.006], [4.632, 10.068, 2.0], [6.239, 0.804, 2.0], [7.35, 1.914, 2.0], [8.957, 3.522, 2.0], [0.804, 6.239, 2.0], [10.068, 4.632, 2.0], [3.522, 8.957, 2.0], [1.914, 7.35, 2.0], [0.806, 0.806, 2.006], [10.066, 10.066, 2.006], [1.912, 1.912, 2.006], [3.524, 3.524, 2.006], [8.178, 5.411, 5.643], [0.019, 8.135, 5.643], [8.129, 0.025, 5.643], [10.853, 2.737, 5.643], [2.693, 5.46, 5.643], [5.417, 8.172, 5.643], [2.742, 10.847, 5.643], [5.454, 2.699, 5.643], [1.355, 6.799, 7.078], [4.08, 9.509, 7.078], [1.363, 1.356, 6.922], [4.073, 4.081, 6.922], [6.798, 6.791, 6.922], [9.509, 9.517, 6.922], [6.791, 1.363, 7.078], [9.516, 4.073, 7.078], [0.0, 5.436, 8.475], [2.718, 8.154, 8.475], [0.0, 10.873, 8.242], [2.718, 2.718, 8.241], [5.436, 5.437, 8.242], [8.154, 8.154, 8.241], [5.436, 10.872, 8.475], [8.154, 2.718, 8.475], [4.14, 6.721, 9.727], [6.868, 9.449, 9.726], [4.003, 1.423, 9.726], [6.731, 4.151, 9.726], [9.439, 6.859, 9.726], [1.296, 9.587, 9.726], [9.576, 1.286, 9.727], [1.432, 4.014, 9.726], [3.216, 4.937, 10.953], [5.95, 7.64, 10.919], [2.219, 0.499, 10.953], [4.922, 3.232, 10.919], [7.655, 5.935, 10.953], [10.358, 8.668, 10.919], [8.652, 10.373, 10.953], [0.514, 2.205, 10.919], [2.581, 0.136, 12.35], [10.77, 8.256, 12.428], [8.017, 5.572, 12.35], [0.103, 2.617, 12.429], [8.29, 10.735, 12.35], [2.854, 5.299, 12.35], [5.334, 2.82, 12.428], [5.539, 8.053, 12.429]], "held_atoms": [0, 1, 2, 3, 4, 5, 6, 7, 8, 9, 10, 11, 12, 13, 14, 15, 16, 17, 18, 19, 20, 21, 22, 23, 24, 25, 26, 27, 28, 29, 30, 31], "kicked_atoms": [79], "direction_of_the_kick": [0, 0, 1], "moves_of_over_0.2_Å_by_the_end_of_the_trial_at_6.816_eV": {"Si 56": [0.09, 0.1, 0.25], "Si 57": [-0.1, -0.09, 0.25], "Si 65": [-0.01, 0.01, 0.44], "F 79": [0.38, -0.37, 3.12]}}, "run_times": ["r²SCAN relaxation in VASP (80 atoms): 278 s on 32 vCPUs (AMD EPYC).", "single point in VASP (r²SCAN), 7 runs (79 to 80 atoms): 61 to 372 s each on 32 vCPUs (AMD EPYC, Intel Xeon).", "single points of a free atom or molecule in VASP, in several spin states (r²SCAN) (1 atoms): 45 s on 16 vCPUs (AMD EPYC).", "a leg of a r²SCAN trajectory in VASP, 8 runs (80 atoms): 1,799 to 4,642 s each on 32 vCPUs (AMD EPYC, Intel Xeon).", "single points in VASP (r²SCAN, r²SCAN+rVV10, PBEsol, RPBE), 2 runs (79 to 80 atoms): 349 to 1,151 s each on 32 vCPUs (AMD EPYC, Intel Xeon).", "single points of a free atom or molecule in VASP, in several spin states (r²SCAN, r²SCAN+rVV10, PBEsol, RPBE) (1 atoms): 59 s on 16 vCPUs (AMD EPYC).", "r²SCAN single point in VASP, with Bader's charges by critic2 (80 atoms): 101 s on 32 vCPUs (AMD EPYC).", "single points in VASP (r²SCAN, HSE06), 2 runs (79 to 80 atoms): 816 to 1,372 s each on 32 vCPUs (AMD EPYC).", "single points of a free atom or molecule in VASP, in several spin states (r²SCAN, HSE06) (1 atoms): 47 s on 16 vCPUs (AMD EPYC)."]}